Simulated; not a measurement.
{"fragment": "C2H2", "formula": "C2H2", "face": "HfN(100)", "about": "Part of a network of reactions for the thermal atomic layer deposition of HfN on itself. The slab was cut from the crystal at rev-vdW-DF2's lattice (a = 4.529 Å), and is 6.9 Å thick, with its lowest 50% of atoms held and Hf and N outermost. In rev-vdW-DF2 it had the lowest surface energy of 6 endings with the film's own formula, of 6 low-index faces that aren't polar, each in its smallest cell. In rev-vdW-DF2's tests of this slab with Cl, CO and an adatom, a finer k-mesh than the energies' moved an energy of adsorption by up to 0.02 eV (1.1%), a wider cell (where the site was the same) by 0.01 eV (0.6%), and more held layers by 0.07 eV (3.0%), where the percentages are of those energies' mean size. Its low work function can bring the program's warning of density in the vacuum, but 7.5 Å more vacuum moved the energies of NH₃, NH₂ and Br by at most 0.001 eV (0.1% of their binding). Vibrations are taken on a rigid slab, so by the reduced mass the stretch of a bond to one of its N, other than H's, can be a quarter or more too low.", "method": "Plane-wave PAW DFT. rev-vdW-DF2 made the structures and vibrations, from starts that learned potentials proposed, and r²SCAN+rVV10, optB88-vdW and RPBE are single points on those structures. optB88-vdW is close kin to rev-vdW-DF2, so their agreement shows little, and RPBE has no dispersion, so it binds large fragments too weakly. A star marks what is adsorbed. Each fragment is alone in its cell on a clean face, where a film that grows is crowded and rough. Energies are electronic, with no zero-point energy unless they say so. The slab is Hf40N40, with its lowest 40 atoms held, in a cell of 1.03 nm² by 22.5 Å, with a dipole correction. Its k-mesh is 2×2 shifted for structures and 3×3 for energies, which are extrapolated from a Gaussian smearing of 0.2 eV. Each energy had a search for lower electronic states. rev-vdW-DF2's also tested for a magnet, and the other methods have spin only where it found one. Free molecules and solids were relaxed in rev-vdW-DF2 too, in cells and meshes of their own, and each method has one cutoff for them and the slab. Atoms count as bonded within 1.22 times the sum of their covalent radii plus 0.1 Å, and hollows of different stacking aren't told apart. Wavenumbers are with the slab held still, so by the reduced mass the stretch of a bond to one of its atoms is too low, by up to about half where that atom is much the lighter.", "search": "The learned potential PET-MAD relaxed 40 starts, which were made by docking it at random sites. It then tried 16 changes to the lowest. Another learned potential relaxed 96 more starts. DFT relaxed 4 of the proposed structures.", "known_errors": ["Against 9 binding energies of H, O and small molecules on Ru, Rh and Ir, derived from measurements, the mean absolute error was 0.33 eV (29% of the mean size) in rev-vdW-DF2, 0.49 (43%) in r²SCAN+rVV10, 0.33 (29%) in optB88-vdW and 0.29 (25%) in RPBE. In rev-vdW-DF2, all of them were too strong. RPBE's error is mostly that of NH₃ and two alkanes, which it binds too weakly or not at all. In rev-vdW-DF2, 7 differences between them of over 0.2 eV (0.61 on average) were 25% off, and 100% had the right sign. So rev-vdW-DF2 missed our pass mark (0.2 eV and 25%, with differences under 50% off and 85% right in sign). Trends between faces are barely tested. No measured case had a halogen, a precursor or a large ligand, or was on Mo or a compound.", "A random 75 early fragments were searched again, about three times as hard and from another seed. In rev-vdW-DF2 that found a state over 0.1 eV lower (3% of a mean formation energy) in 6 of them, by at most 0.8 eV. The larger ones among them had had about 50 to 65 starts on PET-MAD, where later ones have 112."], "adsorption_energy_eV": {"reaction": "C2H2(g) → C2H2*", "rev-vdW-DF2": -1.79, "r²SCAN+rVV10": -2.25, "optB88-vdW": -1.96, "RPBE": -1.44, "range": "0.81 eV, 44% of their mean size (0.46 eV without RPBE)", "signs": "agree"}, "formation_energy_eV": {"reaction": "2 CH4(g) → C2H2* + 3 H2(g)", "rev-vdW-DF2": 2.72, "r²SCAN+rVV10": 2.66, "optB88-vdW": 2.47, "RPBE": 3.09, "range": "0.62 eV, 23% of their mean size (0.25 eV without RPBE)", "signs": "agree"}, "desorption": {"about": "Whole, by detailed balance with an ideal gas, assuming that every collision sticks with no barrier, on 15 sites a nm². It may react sooner. The adsorbate's atoms vibrate harmonically on a rigid slab, with imaginary modes and those under 50 cm⁻¹ raised to that, which understates the entropy of what is loosely bound.", "°C": [200, 300, 400], "rev-vdW-DF2_zero_point_change_on_adsorbing_eV": 0.04, "free_energy_of_adsorption_at_10_Pa_eV": {"rev-vdW-DF2": [-0.62, -0.37, -0.13], "r²SCAN+rVV10": [-1.08, -0.84, -0.59], "optB88-vdW": [-0.79, -0.54, -0.3], "RPBE": [-0.27, -0.03, 0.21]}, "log10_rate_constant_per_s": {"rev-vdW-DF2": [-2.4, 0.9, 3.1], "r²SCAN+rVV10": [-7.3, -3.2, -0.3], "optB88-vdW": [-4.2, -0.6, 1.9], "RPBE": [1.3, 3.9, 5.7], "range": [8.6, 7.1, 6.0], "range_without_RPBE": [4.9, 4.1, 3.4]}}, "in_rev-vdW-DF2": {"bonded": "C to 1 Hf (×2)", "bonds_to_the_slab_Å": {"C1–Hf(s)": [2.28], "C3–Hf(s)": [2.28]}, "own_bonds_Å": {"C1–H2": 1.11, "C1–C3": 1.37, "C3–H4": 1.11}, "bader_charge_e": -1.15, "bader_charges_e": {"C1": -0.54, "H2": -0.04, "C3": -0.54, "H4": -0.04}, "work_function_eV": {"clean": 2.87, "with_it": 3.48}, "d_band_centre_of_the_bonded_atoms_when_clean_eV": 1.44, "largest_move_of_a_slab_atom_Å": 0.27, "wavenumbers_cm-1": "135 168 270 412 434 458 955 1000 1208 1344 2833 2873", "poses_and_their_eV_above_it_on_the_structures_mesh": [["C to 1 Hf (×2)", 0.0], ["C to 1 Hf; C to 2 Hf", 0.07], ["C to 2 Hf (×2)", 0.15]], "structure_Å": "C1 0.00 0.00 2.22; H2 0.17 -0.49 3.20; C3 -0.43 1.30 2.22; H4 -0.60 1.79 3.21; Hf(s) 0.29 -0.86 0.13; Hf(s) -0.72 2.16 0.13"}, "run_times": ["a search for a fragment's poses with the learned potential PET-MAD (84 atoms): 193 s on 16 vCPUs (Intel Xeon).", "relaxations with a learned potential, and not DFT (84 atoms): 14 s on one shared H100.", "rev-vdW-DF2 relaxation of a slab, 5 runs (80 to 84 atoms): 41 to 310 s each on 16 vCPUs (AMD EPYC, Intel Xeon).", "rev-vdW-DF2 single point on a slab, with a search for lower electronic states, 4 runs (80 to 84 atoms): 29 to 558 s each on 16 vCPUs (AMD EPYC).", "r²SCAN+rVV10 single point on a slab, with a search for lower electronic states, 2 runs (80 to 84 atoms): 366 to 399 s each on 16 vCPUs (Intel Xeon).", "optB88-vdW single point on a slab, with a search for lower electronic states, 2 runs (80 to 84 atoms): 164 to 352 s each on 16 vCPUs (Intel Xeon).", "RPBE single point on a slab, with a search for lower electronic states, 2 runs (80 to 84 atoms): 51 to 178 s each on 16 vCPUs (AMD EPYC, Intel Xeon).", "rev-vdW-DF2 force constants of an adsorbate by finite differences in the DFT code (84 atoms): 1,103 s on 16 vCPUs (Intel Xeon)."]}